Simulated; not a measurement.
{"step": "NH* → H* + N*", "covered_by": "NH*, 8 in the cell, or 7.9 a nm²", "face": "Rh(111)", "about": "Part of a network of reactions for the thermal atomic layer deposition of Rh on itself. The slab was cut from the crystal at rev-vdW-DF2's lattice (a = 3.811 Å), and is 6.6 Å thick, with its lowest 50% of atoms held. In rev-vdW-DF2's tests of this slab with Cl, CO and an adatom, a finer k-mesh than the energies' moved an energy of adsorption by up to 0.01 eV (0.6%), a wider cell (where the site was the same) by 0.04 eV (2.1%), and more held layers by 0.06 eV (3.0%), where the percentages are of those energies' mean size. The clean slab has no moment in rev-vdW-DF2, but r²SCAN+rVV10 has a magnetic state that is 3 meV an atom lower, which isn't used.", "method": "Plane-wave PAW DFT in our DFT code. rev-vdW-DF2 made the structures and vibrations, from starts that learned potentials proposed, and r²SCAN+rVV10, optB88-vdW and RPBE are single points on those structures. optB88-vdW is close kin to rev-vdW-DF2, so their agreement shows little. RPBE has no dispersion, so it binds large fragments too weakly, to the slab and to each other. A star marks what is adsorbed. Energies are electronic, with no zero-point energy unless they say so. PET-MAD ran with D3 dispersion. The slab is Rh64, with its lowest 32 atoms held, in a cell of 1.01 nm² by 22.5 Å, with a dipole correction. Its k-mesh is 2×2 shifted for structures and 3×3 shifted for energies, which are extrapolated from a Gaussian smearing of 0.2 eV. Each energy had a search for lower electronic states. rev-vdW-DF2's also tested for a magnet, and the other methods have spin only where it found one. In a bond or a structure the slab's atoms are marked (s) and the layer's (l), and z is from the slab's highest atom under the layer alone. Atoms count as bonded within 1.22 times the sum of their covalent radii plus 0.1 Å, and hollows of different stacking aren't told apart. Wavenumbers are with the slab held still, so by the reduced mass the stretch of a bond to one of its atoms is too low, by up to about half where that atom is much the lighter. The layer is held still too, so the stretch of a heavy atom's bond to one of its light atoms can be several times too low. The layer's copies are spectators, and whatever the equation names is added to them. Every structure has that same count, which stay whole on the slab but are arranged anew, and its energy is taken against the layer alone, as its own search arranged it, which needn't be the lowest way. What is added can squeeze the spectators into the rest of a small cell, which can cost more than on a wide face at this coverage. Only a metal atom that is added, bare or in a complex, may bond to spectators, and not if one of its ligands is their like. Any other bond to one counts as another species, and so as another step. Whether such a layer would form, or last at a process's temperature, isn't tested here. Each reactant and product is at its lowest found, in a cell of its own with the whole layer.", "the_layer_alone_in_rev-vdW-DF2": {"copies_by_their_bonds": {"N to 3 Rh": 8}}, "search": "The learned potential PET-MAD began 18 scans and 40 guesses with the bonds half made, tried tops in 64 further arrangements of the spectators, and refined the lowest. DFT tried 3 of its lowest paths, and a lower one may exist. Moves between sites, of the spectators too, are taken to be faster than the step.", "known_errors": ["Against 15 barriers of small molecules on Ru, Rh, Ir and NiAl, derived from measurements (three are those of functionals that match molecular beams, one of them RPBE), the mean absolute error was 0.41 eV (46% of the mean size) in rev-vdW-DF2, 0.50 (55%) in r²SCAN+rVV10, 0.35 (39%) in optB88-vdW and 0.16 (18%) in RPBE. On average rev-vdW-DF2 put the 7 from the gas 0.56 eV (77%) too low, the 5 splittings on the surface 0.29 eV (31%) too low and the 3 recombinations 0.28 eV (22%) too high. In rev-vdW-DF2, 29 differences between them of over 0.2 eV (0.87 on average) were 58% off, and 86% had the right sign. So rev-vdW-DF2 missed our pass mark (0.2 eV and 25%, with differences under 50% off and 85% right in sign). RPBE met it. Trends between faces are barely tested. No measured case had a halogen, a precursor or a large ligand, or was on Mo or a silicide.", "That check is of clean faces. Among spectators only two values were checked, water's binding among O on Ru and CO's barrier to burning among O on Rh (with 0.44 of a layer, against the measured 0.5), and the mean absolute error was 0.18 eV (20% of the mean size) in rev-vdW-DF2, 0.33 (37%) in r²SCAN+rVV10, 0.18 (21%) in optB88-vdW and 0.27 (30%) in RPBE. These are too few for a pass.", "A lower arrangement may exist. A fragment that is no step's reactant has seldom had such a start.", "Of 161 random states and tops on covered faces, a search twice as long from another seed found one lower by over 0.1 eV for 29 (18%), by 1.12 eV at most, and only a higher one for 25. It found one for 1 of the 2 that had none.", "In 14 random cases with no spin in the narrower cells, VASP's r²SCAN+rVV10 gave the saddles' heights over their two ends within 0.008 eV of this program's on average (1.0% of their mean size), and 0.04 eV at worst."], "outcome": "The top is a saddle that was converged on DFT's forces, with a negative curvature along its mode. DFT relaxations from its two sides gave the structures before and after it. Those could stop at 0.05 eV/Å, so either may be a shelf and no true minimum.", "top_above_the_reactants_eV": {"covered": {"rev-vdW-DF2": 1.14, "r²SCAN+rVV10": 1.23, "optB88-vdW": 1.2, "RPBE": 1.18, "range": "0.09 eV, 8% of their mean size (0.09 eV without RPBE)"}, "clean": {"rev-vdW-DF2": 1.17, "r²SCAN+rVV10": 1.18, "optB88-vdW": 1.23, "RPBE": 1.2}}, "top_above_the_products_eV": {"covered": {"rev-vdW-DF2": 0.86, "r²SCAN+rVV10": 0.99, "optB88-vdW": 0.85, "RPBE": 0.82, "range": "0.17 eV, 19% of their mean size (0.14 eV without RPBE)"}, "clean": {"rev-vdW-DF2": 1.09, "r²SCAN+rVV10": 1.19, "optB88-vdW": 1.08, "RPBE": 1.07}}, "reaction_energy_eV": {"covered": {"rev-vdW-DF2": 0.28, "r²SCAN+rVV10": 0.24, "optB88-vdW": 0.35, "RPBE": 0.36, "range": "0.12 eV, 39% of their mean size (0.11 eV without RPBE)", "signs": "agree"}, "clean": {"rev-vdW-DF2": 0.08, "r²SCAN+rVV10": -0.01, "optB88-vdW": 0.15, "RPBE": 0.13}}, "rise_of_the_top_from_the_clean_face_eV": {"rev-vdW-DF2": 1.41, "r²SCAN+rVV10": 1.45, "optB88-vdW": 1.45, "RPBE": 1.64, "range": "0.23 eV, 15% of their mean size (0.04 eV without RPBE)", "signs": "agree"}, "rates": {"about": "By transition-state theory, at kT/h over the highest in free energy of the top and the two sides, with no tunnelling, diffusion or count of equivalent paths. Where two fragments meet, a constant is per site, and is to be multiplied by both coverages. The adsorbate's atoms vibrate harmonically on a rigid slab, with imaginary modes and those under 50 cm⁻¹ raised to that, which understates the entropy of what is loosely bound. They leave out the layer's own vibrations and the entropy of its arrangements.", "°C": [200, 300, 400], "forward": {"rev-vdW-DF2_zero_point_change_to_the_top_eV": -0.17, "rev-vdW-DF2_prefactor_over_the_top_at_300_°C_per_s": "1.5e+13", "log10_rate_constant_per_s": {"rev-vdW-DF2": [2.8, 4.7, 6.0], "r²SCAN+rVV10": [1.8, 3.8, 5.3], "optB88-vdW": [2.1, 4.1, 5.5], "RPBE": [2.3, 4.3, 5.7], "range": [1.0, 0.9, 0.7], "range_without_RPBE": [1.0, 0.9, 0.7]}}, "backward": {"rev-vdW-DF2_zero_point_change_to_the_top_eV": -0.04, "rev-vdW-DF2_prefactor_over_the_top_at_300_°C_per_s": "1.5e+13", "log10_rate_constant_per_s": {"rev-vdW-DF2": [4.4, 6.0, 7.1], "r²SCAN+rVV10": [2.9, 4.8, 6.1], "optB88-vdW": [4.5, 6.0, 7.2], "RPBE": [4.8, 6.3, 7.4], "range": [1.9, 1.5, 1.3], "range_without_RPBE": [1.6, 1.2, 1.1]}}}, "in_rev-vdW-DF2": {"apart": {"NH*": "N to 3 Rh", "H*": "H to 3 Rh", "N*": "N to 3 Rh"}, "along_the_path": {"before": {"eV_against_the_top_on_the_structures_mesh": -1.02, "parting_N1–H2_Å": 1.03, "bonded": "N to 3 Rh"}, "top": {"eV_against_the_top_on_the_structures_mesh": 0.0, "parting_N1–H2_Å": 1.48, "bonded": "N to 3 Rh; H to 1 Rh"}, "after": {"eV_against_the_top_on_the_structures_mesh": -0.77, "parting_N1–H2_Å": 2.77, "bonded": "N to 3 Rh; H to 3 Rh"}}, "at_the_top": {"bonds_to_the_slab_Å": {"N1–Rh(s)": [1.95, 1.96, 2.01], "H2–Rh(s)": [1.63]}, "bader_charge_e": -0.59, "bader_charges_e": {"N1": -0.69, "H2": 0.1}, "work_function_eV": {"the_layer_alone": 2.96, "with_it": 3.06}, "wavenumbers_cm-1": "1060i 385 399 532 536 1796", "to_the_nearest_spectators_Å": ["N1–N(l) 2.71", "N1–N(l) 2.74", "H2–N(l) 3.21"], "structure_Å": "N1 0.00 0.00 1.11; H2 -0.06 1.43 1.51; Rh(s) -1.33 -0.75 -0.12; Rh(s) 1.35 -0.73 -0.09; Rh(s) -0.03 1.60 -0.11; N(l) -2.71 -0.01 1.10; N(l) 2.74 0.03 1.12; N(l) 2.66 3.10 1.15"}}, "run_times": ["a search for a fragment's layers with the learned potential PET-MAD (104 atoms): 1,187 s on 16 vCPUs (AMD EPYC).", "anneals by molecular dynamics, and relaxations with a learned potential, and not DFT (80 atoms): 91 s on one shared H100.", "relaxations with a learned potential, and not DFT (80 atoms): 1 s on one shared H100.", "rev-vdW-DF2 relaxation of a slab in our DFT code, 5 runs (80 atoms): 41 to 58 s each on 16 vCPUs (AMD EPYC).", "rev-vdW-DF2 single point on a slab in our DFT code, with a search for lower electronic states, 3 runs (80 to 82 atoms): 20 to 264 s each on 16 vCPUs (AMD EPYC).", "a search for a fragment's poses with the learned potential PET-MAD (66 atoms): 81 s on 16 vCPUs (AMD EPYC).", "a search for a step's saddles with the learned potential PET-MAD, 2 runs (66 to 82 atoms): 483 to 808 s each on 16 vCPUs (AMD EPYC).", "a search for a fragment's poses among spectators with the learned potential PET-MAD (82 atoms): 146 s on 16 vCPUs (AMD EPYC).", "rev-vdW-DF2 search for a saddle and its ends in our DFT code, with the learned potential PET-MAD choosing the steps (82 atoms): 677 s on 16 vCPUs (AMD EPYC).", "r²SCAN+rVV10 single point on a slab in our DFT code, with a search for lower electronic states, 2 runs (80 to 82 atoms): 98 to 119 s each on 16 vCPUs (AMD EPYC).", "optB88-vdW single point on a slab in our DFT code, with a search for lower electronic states, 2 runs (80 to 82 atoms): 39 to 51 s each on 16 vCPUs (AMD EPYC).", "RPBE single point on a slab in our DFT code, with a search for lower electronic states, 2 runs (80 to 82 atoms): 30 to 34 s each on 16 vCPUs (AMD EPYC).", "rev-vdW-DF2 force constants of an adsorbate by finite differences in our DFT code (82 atoms): 124 s on 16 vCPUs (AMD EPYC)."]}